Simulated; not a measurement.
{"step": "MoCp(CO)2(NO)* → Mo(cyclo[CCHCHCHCH])(CO)2(NO)* + H*", "covered_by": "(Cp)*, 3 in the cell, or 1.8 a nm²", "abbreviations": {"Cp": "cyclopentadienyl, C5H5"}, "face": "Mo(321)", "about": "Part of a network of reactions for the thermal atomic layer deposition of Mo on itself. The slab was cut from the crystal at rev-vdW-DF2's lattice (a = 3.149 Å), and is 8.2 Å thick, with its lowest 45% of atoms held. It has narrow (110) terraces, between close-packed steps. In rev-vdW-DF2's tests of this slab with Cl, CO and an adatom, a finer k-mesh than the energies' moved an energy of adsorption by up to 0.02 eV (0.9%), a wider cell (where the site was the same) by 0.010 eV (0.5%), and more held layers by 0.007 eV (0.4%), where the percentages are of those energies' mean size.", "method": "Plane-wave PAW DFT in our DFT code. rev-vdW-DF2 made the structures and vibrations, from starts that learned potentials proposed, and r²SCAN+rVV10, optB88-vdW and RPBE are single points on those structures. optB88-vdW is close kin to rev-vdW-DF2, so their agreement shows little. RPBE has no dispersion, so it binds large fragments too weakly, to the slab and to each other. A star marks what is adsorbed. Energies are electronic, with no zero-point energy unless they say so. PET-MAD ran with D3 dispersion. The slab is Mo99, with its lowest 45 atoms held, in a cell of 1.67 nm² by 25 Å, with a dipole correction. Its k-mesh is 2×2 shifted for structures and 2×2 shifted for energies, which are extrapolated from a Gaussian smearing of 0.2 eV. Each energy had a search for lower electronic states. rev-vdW-DF2's also tested for a magnet, and the other methods have spin only where it found one. In a bond or a structure the slab's atoms are marked (s) and the layer's (l), and z is from the slab's highest atom under the layer alone. Atoms count as bonded within 1.22 times the sum of their covalent radii plus 0.1 Å, and hollows of different stacking aren't told apart. Wavenumbers are with the slab held still, so by the reduced mass the stretch of a bond to one of its atoms is too low, by up to about half where that atom is much the lighter. The layer is held still too, so the stretch of a heavy atom's bond to one of its light atoms can be several times too low. The layer's copies are spectators, and whatever the equation names is added to them. Every structure has that same count, which stay whole on the slab but are arranged anew, and its energy is taken against the layer alone, as its own search arranged it, which needn't be the lowest way. What is added can squeeze the spectators into the rest of a small cell, which can cost more than on a wide face at this coverage. Only a metal atom that is added, bare or in a complex, may bond to spectators, and not if one of its ligands is their like. Any other bond to one counts as another species, and so as another step. Whether such a layer would form, or last at a process's temperature, isn't tested here. Each reactant and product is at its lowest found, in a cell of its own with the whole layer. But MoCp(CO)2(NO)* was sought by landing the free molecule, so a lower form may lie behind a barrier. A path may pass through such a form, and the values still count from the given one.", "the_layer_alone_in_rev-vdW-DF2": {"copies_by_their_bonds": {"C to 1 Mo; C to 2 Mo (×4)": 2, "C to 1 Mo (×4); C to 2 Mo": 1}}, "search": "The learned potential PET-MAD began 18 scans and 40 guesses with the bonds half made, tried tops in 64 further arrangements of the spectators, and refined the lowest. Another search began from a low pose of MoCp(CO)2(NO)* that DFT had relaxed. DFT tried only the lowest few paths, and a lower one may exist. Moves between sites, of the spectators too, are taken to be faster than the step.", "known_errors": ["Against 15 barriers of small molecules on Ru, Rh, Ir and NiAl, derived from measurements (three are those of functionals that match molecular beams, one of them RPBE), the mean absolute error was 0.41 eV (46% of the mean size) in rev-vdW-DF2, 0.50 (55%) in r²SCAN+rVV10, 0.35 (39%) in optB88-vdW and 0.16 (18%) in RPBE. On average rev-vdW-DF2 put the 7 from the gas 0.56 eV (77%) too low, the 5 splittings on the surface 0.29 eV (31%) too low and the 3 recombinations 0.28 eV (22%) too high. In rev-vdW-DF2, 29 differences between them of over 0.2 eV (0.87 on average) were 58% off, and 86% had the right sign. So rev-vdW-DF2 missed our pass mark (0.2 eV and 25%, with differences under 50% off and 85% right in sign). RPBE met it. Trends between faces are barely tested. No measured case had a halogen, a precursor or a large ligand, or was on Mo or a silicide.", "In all 26 whole reactions that were checked against tabulated enthalpies (of metal halides, carbonyls and RuO₄), all four methods put the way from the gaseous precursor to the film too far uphill, by a mean 1.6 to 1.9 eV a molecule (47% to 57% of the mean size). Their spread doesn't show this error, and how it's shared among the steps is unknown.", "That check is of clean faces. Among spectators only two values were checked, water's binding among O on Ru and CO's barrier to burning among O on Rh (with 0.44 of a layer, against the measured 0.5), and the mean absolute error was 0.18 eV (20% of the mean size) in rev-vdW-DF2, 0.33 (37%) in r²SCAN+rVV10, 0.18 (21%) in optB88-vdW and 0.27 (30%) in RPBE. These are too few for a pass.", "A lower arrangement may exist. A fragment that is no step's reactant has seldom had such a start.", "Of 161 random states and tops on covered faces, a search twice as long from another seed found one lower by over 0.1 eV for 29 (18%), by 1.12 eV at most, and only a higher one for 25. It found one for 1 of the 2 that had none.", "In 14 random cases with no spin in the narrower cells, VASP's r²SCAN+rVV10 gave the saddles' heights over their two ends within 0.008 eV of this program's on average (1.0% of their mean size), and 0.04 eV at worst."], "outcome": "The top is a saddle that was converged on DFT's forces, with a negative curvature along its mode. DFT relaxations from its two sides gave the structures before and after it. Those could stop at 0.05 eV/Å, so either may be a shelf and no true minimum.", "top_above_the_reactants_eV": {"covered": {"rev-vdW-DF2": 0.91, "r²SCAN+rVV10": 1.03, "RPBE": 1.13}, "clean": {"rev-vdW-DF2": 1.18, "r²SCAN+rVV10": 1.33, "optB88-vdW": 1.32, "RPBE": 1.38}}, "top_above_the_free_molecule_eV": {"covered": {"rev-vdW-DF2": -4.72, "r²SCAN+rVV10": -5.34, "optB88-vdW": -4.35, "RPBE": -1.03, "range": "4.31 eV, 112% of their mean size (0.99 eV without RPBE)", "signs": "agree"}, "clean": {"rev-vdW-DF2": -5.13, "r²SCAN+rVV10": -5.75, "optB88-vdW": -4.75, "RPBE": -1.9}}, "rise_of_the_top_from_the_clean_face_eV": {"rev-vdW-DF2": 0.41, "r²SCAN+rVV10": 0.41, "optB88-vdW": 0.39, "RPBE": 0.87, "range": "0.48 eV, 92% of their mean size (0.02 eV without RPBE)", "signs": "agree"}, "entrance": "PET-MAD pressed the molecule through the layer onto the slab and lifted it off in several ways, and DFT relaxed only the highest point of the lowest one or two, with the height of its centre held and springs that keep its bonds from stretching far, which can raise it. A point whose layer then moved by over 0.8 Å is passed over, so the easiest way in may be lower. It lay 4.5 Å from the slab, and at -0.29 eV against the free molecule in rev-vdW-DF2. So no clear barrier over the gas was seen, but the potential may hide one further in. The layer moved by up to 0.5 Å in that relaxation, so a point further in may lie higher.", "rates": {"about": "By transition-state theory, at kT/h over the highest in free energy of the top and the two sides, with no tunnelling, diffusion or count of equivalent paths. Where two fragments meet, a constant is per site, and is to be multiplied by both coverages. The adsorbate's atoms vibrate harmonically on a rigid slab, with imaginary modes and those under 50 cm⁻¹ raised to that, which understates the entropy of what is loosely bound. They leave out the layer's own vibrations and the entropy of its arrangements. The products apart have no energy here, so no rise to them is counted.", "°C": [200, 300, 400], "forward": {"rev-vdW-DF2_zero_point_change_to_the_top_eV": -0.2, "rev-vdW-DF2_prefactor_over_the_top_at_300_°C_per_s": "4.1e+12", "log10_rate_constant_per_s": {"rev-vdW-DF2": [5.1, 6.4, 7.4], "r²SCAN+rVV10": [3.7, 5.3, 6.5], "optB88-vdW": [3.6, 5.2, 6.4], "RPBE": [2.6, 4.4, 5.7], "range": [2.5, 2.0, 1.7], "range_without_RPBE": [1.5, 1.2, 1.0]}}, "from_the_gas": {"about": "Of an ideal gas that is trapped at every collision, and then either leaves or takes this step, on 15 sites a nm². It assumes a free way to where the path begins, which may be a ready hole in the layer, so the real chance may be orders of magnitude lower.", "collisions_per_site_and_s_at_10_Pa": [5100.0, 4700.0, 4300.0], "log10_chance_per_collision_if_the_way_in_is_free": {"rev-vdW-DF2": [0.0, 0.0, 0.0], "r²SCAN+rVV10": [0.0, 0.0, 0.0], "optB88-vdW": [0.0, 0.0, 0.0], "RPBE": [0.0, 0.0, 0.0], "range": [0.0, 0.0, 0.0], "range_without_RPBE": [0.0, 0.0, 0.0]}}}, "in_rev-vdW-DF2": {"apart": {"MoCp(CO)2(NO)*": "Mo to 5 Mo; C to 3 Mo; O to 2 Mo (×3); C to 4 Mo; N to 3 Mo"}, "along_the_path": {"before": {"eV_against_the_top_on_the_structures_mesh": -0.82, "parting_C2–H3_Å": 1.09, "bonded": "Mo to 5 Mo; C to 3 Mo; O to 2 Mo (×3); C to 4 Mo; N to 3 Mo"}, "top": {"eV_against_the_top_on_the_structures_mesh": 0.0, "parting_C2–H3_Å": 1.52, "bonded": "Mo to 5 Mo; C to 1 Mo; H to 1 Mo; C to 3 Mo; O to 2 Mo (×2); C to 4 Mo; N to 3 Mo; O to 1 Mo"}, "after": {"eV_against_the_top_on_the_structures_mesh": -0.76, "parting_C2–H3_Å": 2.91, "bonded": "Mo to 5 Mo; C to 1 Mo; H to 3 Mo; C to 3 Mo; O to 2 Mo (×2); C to 4 Mo; N to 3 Mo; O to 1 Mo"}}, "at_the_top": {"bonds_to_the_slab_Å": {"Mo1–Mo(s)": [2.86, 2.9, 2.94, 2.99, 3.0], "C2–Mo(s)": [2.23], "H3–Mo(s)": [1.86], "C12–Mo(s)": [2.15, 2.19, 2.23], "O13–Mo(s)": [2.18, 2.23], "C14–Mo(s)": [2.17, 2.23, 2.24, 2.4], "O15–Mo(s)": [2.18, 2.25], "N16–Mo(s)": [2.08, 2.18, 2.25], "O17–Mo(s)": [2.1]}, "own_bonds_Å": {"Mo1–C2": 2.22, "Mo1–C4": 2.3, "C2–C4": 1.45, "Mo1–C6": 2.37, "C4–C6": 1.42, "Mo1–C8": 2.36, "C6–C8": 1.42, "Mo1–C10": 2.29, "C2–C10": 1.46, "C8–C10": 1.43, "Mo1–C12": 2.25, "C12–O13": 1.38, "Mo1–C14": 2.12, "C14–O15": 1.42, "Mo1–N16": 2.13, "N16–O17": 1.45}, "bader_charge_e": -3.94, "bader_charges_e": {"Mo1": 1.18, "C2": -0.34, "C4": -0.13, "C6": -0.11, "C8": -0.12, "C10": -0.18, "C12": -0.29, "O13": -1.08, "C14": -0.46, "N16": -0.8, "O17": -0.7}, "work_function_eV": {"the_layer_alone": 3.62, "with_it": 3.53}, "wavenumbers_cm-1": "1136i 78 115 128 150 157 160 212 231 261 299 305 320 330 348 360 369 375 397 418 445 468 491 505 569 592 629 680 746 776 788 803 821 837 846 872 928 969 1005 1042 1079 1148 1250 1305 1370 1383 1540 2963 3127 3136 3145", "to_the_nearest_spectators_Å": ["H3–H(l) 2.18", "O17–H(l) 2.51", "O17–C(l) 3.02"], "structure_Å": "Mo1 0.00 0.00 1.07; C2 -0.06 -1.98 2.08; H3 -0.67 -3.27 1.54; C4 -1.07 -1.18 2.74; H5 -2.15 -1.34 2.65; C6 -0.45 -0.08 3.40; H7 -0.96 0.73 3.91; C8 0.96 -0.19 3.23; H9 1.71 0.50 3.59; C10 1.22 -1.37 2.45; H11 2.21 -1.80 2.27; C12 1.97 0.80 0.33; O13 3.12 0.52 1.06; C14 -1.50 -1.01 -0.03; O15 -2.81 -1.46 0.29; N16 -1.02 1.83 0.69; O17 -1.90 2.64 1.49; Mo(s) 0.07 -0.59 -1.80; Mo(s) -1.98 0.97 -0.94; Mo(s) 0.64 2.22 -0.67; Mo(s) 2.45 -1.25 -0.11; Mo(s) 0.04 -2.63 -0.05; Mo(s) 2.49 0.75 -1.83; Mo(s) 4.84 0.05 -0.18; Mo(s) -2.33 -2.00 -1.76; Mo(s) -4.37 -0.38 -0.90; Mo(s) -1.43 3.88 -0.14; H(l) -2.53 -4.26 2.09; H(l) -4.23 2.13 2.26; C(l) -3.67 4.98 0.77"}}, "doubts": ["Some of these results are doubtful; see the notes after them."], "notes_on_the_results": {"doubts": ["In rev-vdW-DF2 3 of 4 starts of MoCp(CO)2(NO)* didn't stay as they were. The lowest of those became MoCpN(CO)2* + O*, 2.95 eV below the given state, which may be short-lived.", "On PET-MAD 11 of 64 starts of MoCp(CO)2(NO)* on the clean face broke up, so it may split as it lands. Its state is only the lowest that stayed whole."]}, "run_times": ["a search for a fragment's layers with the learned potential PET-MAD (189 atoms): 6,942 s on 16 vCPUs (AMD EPYC).", "anneals by molecular dynamics, and relaxations with a learned potential, and not DFT (129 atoms): 123 s on one shared H100.", "relaxations with a learned potential, and not DFT (129 atoms): 3 s on one shared H100.", "rev-vdW-DF2 relaxation of a slab in our DFT code, 4 runs (129 atoms): 356 to 793 s each on 16 vCPUs (AMD EPYC).", "rev-vdW-DF2 single point on a slab in our DFT code, with a search for lower electronic states, 4 runs (129 to 146 atoms): 120 to 1,554 s each on 16 vCPUs (AMD EPYC, Intel Xeon).", "a search for a fragment's poses with the learned potential PET-MAD (116 atoms): 891 s on 16 vCPUs (AMD EPYC).", "a search for a step's saddles with the learned potential PET-MAD, 3 runs (116 to 146 atoms): 1,132 to 3,548 s each on 16 vCPUs (AMD EPYC, Intel Xeon).", "a search for a fragment's poses among spectators with the learned potential PET-MAD (146 atoms): 1,947 s on 16 vCPUs (AMD EPYC).", "rev-vdW-DF2 search for a saddle and its ends in our DFT code, with the learned potential PET-MAD choosing the steps, 2 runs (146 atoms): 5,101 to 6,173 s each on 16 vCPUs (Intel Xeon).", "r²SCAN+rVV10 single point on a slab in our DFT code, with a search for lower electronic states, 2 runs (129 to 146 atoms): 447 to 578 s each on 16 vCPUs (AMD EPYC).", "optB88-vdW single point on a slab in our DFT code, with a search for lower electronic states, 2 runs (129 to 146 atoms): 64 to 77 s each on 16 vCPUs (AMD EPYC).", "RPBE single point on a slab in our DFT code, with a search for lower electronic states, 2 runs (129 to 146 atoms): 90 to 219 s each on 16 vCPUs (Intel Xeon).", "rev-vdW-DF2 force constants of an adsorbate by finite differences in our DFT code, 3 runs (146 atoms): 1,343 to 2,634 s each on 16 vCPUs (AMD EPYC, Intel Xeon)."]}